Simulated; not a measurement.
{"formula": "Ca2Ni3Si5", "space_group": "Ibam", "property": "plasma frequency and Fermi velocity", "method": {"name": "r²SCAN", "program": "The DFT code and BoltzTraP2 26.3.1", "known_error": "In our tests on 28 metals, its plasma frequencies missed the measured ones by 13% in the median and were mostly too high, most of all in the magnets Fe and FeSn, at 1.7 and 2.6 times the measured."}, "notes": ["BoltzTraP2 interpolated the bands from 832 irreducible k-points. The sums over the Fermi surface are at 300 K, without spin–orbit coupling. The plasma frequency is Drude's, unscreened. All electrons are taken to have one mean free path λ, which isn't calculated. Correlations that make electrons heavier are left out."], "structure": {"cell": {"a": 9.718, "b": 11.171, "c": 5.579}, "sites": [["Ca", "8j", 0.2382, 0.3688, 0], ["Ni", "4a", 0, 0, 0.25], ["Ni", "8j", 0.1151, 0.6324, 0], ["Si", "4b", 0.5, 0, 0.25], ["Si", "8g", 0, 0.2367, 0.25], ["Si", "8j", 0.1486, 0.1068, 0]], "relaxed_in": "r²SCAN", "starting_structure": "a calculated one from the Open Quantum Materials Database"}, "values": {"plasma_frequency_eV": 3.65, "rms_fermi_velocity_1e5_m_per_s": 4.81, "resistivity_times_mean_free_path_1e-16_ohm_m2": 18.9, "lowest_plasma_frequency_eV": 3.28, "highest_plasma_frequency_eV": 3.92, "resistivity_times_mean_free_path_along_best_axis_1e-16_ohm_m2": 17.2, "resistivity_times_mean_free_path_along_worst_axis_1e-16_ohm_m2": 22.0}, "ground_state": {"method": "r²SCAN", "program": "dft", "energy_above_hull_meV_per_atom": 0, "magnetic_order": "none"}, "notes_on_the_results": {"notes": ["The plasma frequency is 3.92 eV along b, 3.72 along c and 3.28 along a, with a root mean square of 3.65. On their own k-mesh, these sums have 0.33 states per eV and atom at the Fermi level.", "The resistivity times λ is 17.2 × 10⁻¹⁶ Ω m² along b, 18.0 along c and 22.0 along a, with a harmonic mean of 18.9."]}, "run_times": {"this_property": ["r²SCAN single point with band energies, 7 runs (20 atoms, 144 k-points): from 22 s (bands at 120 k-points) to 53 s (bands at 832 k-points) on 16 vCPUs, summing to 4.5 min.", "BoltzTraP2, band interpolation and Boltzmann transport, 4 runs (20 atoms, 7 bands): from 2 s (54 irreducible k-points) to 9 s (832 irreducible k-points) on 4 vCPUs (Intel Xeon), summing to 19 s.", "Together these used 72 vCPU-minutes."]}}